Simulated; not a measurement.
{"formula": "Ge3F8", "space_group": "P2_1/c", "property": "Seebeck coefficient against doping and temperature", "of": {"carriers": "holes"}, "method": {"name": "Boltzmann equation at a constant relaxation time, on r²SCAN's bands with spin–orbit coupling and without rVV10", "program": "The DFT code and BoltzTraP2 26.3.1", "known_error": "In our only tests with gaps over 1 eV in r²SCAN, on three oxides and TiCoSb, whose gaps reach 2.2 eV, it fell short of all 14 measured coefficients, typically by a third. Our checks add no k-points between the lines that a note describes, so a value can occasionally be off by several times what they show, above all where many bands cross near an edge, as in a supercell."}, "notes": ["Each mass is that of one parabolic band with as many holes and the same conductivity or Seebeck coefficient.", "The values without an axis are for grains of all orientations side by side. In so low a symmetry the axes are the conductivity's principal ones, which are found anew at each doping and temperature.", "While one sign of carrier conducts, the coefficient depends on how the relaxation time changes with energy, and not on its length. The second set of values has scattering in proportion to the density of states, which in doped crystals missed measurements by more, nearly always falling short, and sometimes had the wrong sign.", "Doping only moves the Fermi level in the static crystal's bands, which is crude at 10²¹ per cm³. Phonon drag and polarons are left out, and whether the crystal can be so doped or so heated isn't calculated.", "The remaining notes are on the crystal's structure and ground state.", "The gap of a halide in r²SCAN+rVV10 is typically 25 to 35% too narrow, by our tests."], "caution": "Some of these results are doubtful; see the notes after them.", "structure": {"cell": {"a": 4.86, "b": 5.038, "c": 12.606, "beta": 111.89}, "sites": [["Ge", "2a", 0, 0, 0], ["Ge", "4e", 0.3748, 0.0926, 0.3317], ["F", "4e", 0.0159, 0.5602, 0.3623], ["F", "4e", 0.219, 0.6952, 0.0584], ["F", "4e", 0.3317, 0.1867, 0.0375], ["F", "4e", 0.4127, 0.0799, 0.752]], "relaxed_in": "r²SCAN+rVV10", "starting_structure": "a calculated one from the Materials Project"}, "values": {"net_doping_per_cm3": [1e+18, 1e+19, 1e+20, 1e+21], "seebeck_coefficient_microvolt_per_K": {"300 K": [668, 470, 273, 95], "600 K": [744, 546, 348, 159], "900 K": [786, 588, 390, 196]}, "seebeck_coefficient_with_scattering_by_density_of_states_microvolt_per_K": {"300 K": [632, 434, 237, 55], "600 K": [704, 506, 308, 120], "900 K": [757, 558, 361, 172]}, "seebeck_coefficient_by_axis_microvolt_per_K": {"best conducting": {"300 K": [680, 482, 286, 114], "600 K": [772, 573, 376, 189], "900 K": [816, 618, 420, 226]}, "second": {"300 K": [656, 458, 260, 72], "600 K": [711, 512, 314, 114], "900 K": [738, 539, 340, 138]}, "third": {"300 K": [667, 469, 273, 88], "600 K": [720, 522, 323, 121], "900 K": [743, 544, 346, 141]}}, "conductivity_over_relaxation_time_1e18_per_ohm_m_s": {"300 K": [0.0089, 0.089, 0.88, 7.5], "600 K": [0.0069, 0.069, 0.68, 5.9], "900 K": [0.0055, 0.055, 0.54, 4.9]}, "conductivity_over_relaxation_time_by_axis_1e18_per_ohm_m_s": {"best conducting": {"300 K": [0.012, 0.12, 1.2, 11], "600 K": [0.011, 0.11, 1.1, 10], "900 K": [0.01, 0.1, 1.0, 9.7]}, "second": {"300 K": [0.011, 0.11, 1.1, 8.4], "600 K": [0.0074, 0.074, 0.72, 5.6], "900 K": [0.0048, 0.048, 0.47, 3.8]}, "third": {"300 K": [0.0032, 0.032, 0.31, 2.7], "600 K": [0.0023, 0.023, 0.22, 1.8], "900 K": [0.0015, 0.015, 0.15, 1.3]}}, "fermi_level_below_the_valence_band_top_eV": {"300 K": [-0.14, -0.08, -0.02, 0.07], "600 K": [-0.34, -0.22, -0.1, 0.04], "900 K": [-0.56, -0.38, -0.2, 0.0]}, "conductivity_mass_in_electron_masses": {"300 K": [3.2, 3.2, 3.2, 3.8], "600 K": [4.1, 4.1, 4.2, 4.7], "900 K": [5.1, 5.2, 5.2, 5.7]}, "seebeck_mass_in_electron_masses": {"300 K": [3.9, 3.9, 3.8, 3.4], "600 K": [3.5, 3.5, 3.5, 3.3], "900 K": [3.2, 3.2, 3.2, 3.1]}, "highest_power_factor_over_relaxation_time_1e10_W_per_m_K2_s": {"300 K": 8.6, "600 K": 15, "900 K": 19}, "doping_at_that_power_factor_per_cm3": {"300 K": 4e+20, "600 K": 8e+20, "900 K": 1e+21}, "seebeck_coefficient_at_that_power_factor_microvolt_per_K": {"300 K": 167, "600 K": 176, "900 K": 196}, "gap_of_these_bands_eV": 5.04}, "ground_state": {"method": "r²SCAN+rVV10", "program": "dft", "energy_above_hull_meV_per_atom": 0, "magnetic_order": "none"}, "notes_on_the_results": {"notes": ["The bands have a gap of 5.04 eV, against a gap of 5.05 eV without spin–orbit coupling.", "Within 0.3 eV of their top, the valence bands have maxima at the zone-boundary point k = (0.5, 0, 0) (one valley). Here k is in the reciprocal axes of the conventional cell. Valleys with a barrier of under 15 meV between them count as one. Where two bands cross, the interpolation can make the crossing look like a valley.", "The sums count the calculated bands' states within 1.2 eV of the band edges, with BoltzTraP2's limit on the Fermi function's argument (fd._FD_XMAX) set to 60. For the second set, our script finds the mean squared velocity at each energy in bins of 0.005 meV, on up to eight randomly shifted k-meshes.", "BoltzTraP2 interpolated the bands from 1,590 k-points that symmetry leaves distinct, and misses further points near the edges by about 1 meV. The crystal's lattice planes lie up to 11.7 Å apart, so each k-point near a band edge was put on a line of 16 across the zone, at right angles to those planes. As a check, the sums were repeated with lines of half as many, and with a Fourier series that is smoother from one line to the next, each time with other random shifts. That changes the given tables of Seebeck coefficients and conductivities by 1% or less, with a coefficient's size taken as at least 86 μV/K and at most 500.", "The highest power factor is sought among the dopings of 10¹⁷ to 10²¹ per cm³ that give the coefficient the carriers' own sign, and leave the Fermi level within 0.5 eV of the gap. At 900 K it is still rising at one of those limits."]}, "run_times": {"this_property": ["r²SCAN single point (22 atoms, 32 k-points): 11 s on 4 vCPUs (AMD EPYC).", "r²SCAN single point (22 atoms, 128 k-points): 10 s on 16 vCPUs (AMD EPYC).", "r²SCAN single point with band energies, 3 runs (22 atoms, 32 k-points): from 8 s (bands at 27 k-points) to 13 s (bands at 91 k-points) on 16 vCPUs (AMD EPYC), summing to 31 s.", "r²SCAN+SOC single point with band energies, 10 runs (22 atoms, 32 k-points): from 33 s (bands at 46 k-points) to 5.4 min (bands at 179 k-points) on 16 vCPUs, summing to 27 min.", "BoltzTraP2, band interpolation and Boltzmann transport, 3 runs (22 atoms, 9 bands): from 28 s (800 irreducible k-points) to 60 s (1,590 irreducible k-points) on 4 vCPUs (AMD EPYC), summing to 2.3 min.", "BoltzTraP2, band interpolation and search for valleys (22 atoms, 9 bands, 343 irreducible k-points): 3 s on 4 vCPUs (AMD EPYC).", "Together these used 7.6 vCPU-hours."]}}